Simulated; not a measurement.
{"formula": "Ca2EuSbBr3", "space_group": "P4/mmm", "property": "Bader charges", "method": {"name": "r²SCAN+rVV10, with Bader's analysis of the density", "program": "our DFT code", "known_error": "In our tests on over 100 crystals, our DFT code's and VASP's mean charges of an element differed by 0.01 e in the median, and by about 0.3 e at most, in perchlorates, where our DFT code's match a calculation with all the electrons."}, "notes": ["A Bader charge is not an oxidation state: in a salt it's usually smaller, and in an alloy it also counts how the atoms share the space.", "Our own script averages the atoms' charges, and gives any maximum of the density on a bond between two like atoms of a non-metal or metalloid to those atoms.", "The values leave out spin–orbit coupling.", "The remaining notes are on the crystal's structure and ground state.", "r²SCAN can make the volume of a compound of divalent Eu 5% too small.", "r²SCAN puts europium's filled 4f states too high, so the real gap may be much wider than r²SCAN's.", "The ground state's two gaps alone don't show whether spin–orbit coupling has inverted the bands.", "With spin–orbit coupling a gap in r²SCAN+rVV10 is usually too narrow, unless the bands are inverted, so it needn't be nearer the real one than the gap without.", "r²SCAN+rVV10 can choose the wrong magnetic order, or give one to a crystal that really has none."], "structure": {"cell": {"a": 6.101, "c": 6.229}, "sites": [["Ca", "2e", 0, 0.5, 0.5], ["Eu", "1a", 0, 0, 0], ["Sb", "1b", 0, 0, 0.5], ["Br", "1d", 0.5, 0.5, 0.5], ["Br", "2f", 0, 0.5, 0]], "relaxed_in": "r²SCAN+rVV10", "starting_structure": "a calculated one from the Open Quantum Materials Database"}, "values": {"mean_charges_e": {"Ca": 1.5, "Eu": 1.43, "Sb": -1.93, "Br": -0.83}, "mean_basin_volumes_Å3": {"Ca": 15.0, "Eu": 21.2, "Sb": 50.8, "Br": 42.2}}, "ground_state": {"method": "r²SCAN+rVV10", "program": "our DFT code", "energy_above_hull_meV_per_atom": 21, "magnetic_order": "antiferromagnetic"}, "run_times": {"this_property": ["Our DFT code, r²SCAN+rVV10 single point with Bader charges (14 atoms, 100 k-points, spin-polarised): 34 s on 16 vCPUs (Intel Xeon)."]}}